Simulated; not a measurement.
{"formula": "Mn2TiSe6", "space_group": "C2/m", "property": "Bader charges", "method": {"name": "r²SCAN+rVV10, with Bader's analysis of the density", "program": "our DFT code", "known_error": "In our tests on over 100 crystals, our DFT code's and VASP's mean charges of an element differed by 0.01 e in the median, and by about 0.3 e at most, in perchlorates, where our DFT code's match a calculation with all the electrons."}, "notes": ["Sites are numbered by element in the order of the structure's list, and are given only where an element's atoms differ by 0.05 e or more.", "A Bader charge is not an oxidation state: in a salt it's usually smaller, and in an alloy it also counts how the atoms share the space.", "Our own script averages the atoms' charges, and gives any maximum of the density on a bond between two like atoms of a non-metal or metalloid to those atoms.", "Electrons between the atoms, as in an electride, count as an atom's unless the density has a maximum there.", "The remaining notes are on the crystal's structure and ground state.", "r²SCAN+rVV10 can give a metal moments that are too large, or that the real one lacks, and can choose the wrong order."], "caution": "The crystal's structure or ground state is in some doubt; see the notes after the results.", "structure": {"cell": {"a": 15.709, "b": 3.538, "c": 7.42, "beta": 107.02}, "sites": [["Mn", "4i", 0.3351, 0, 0.6704], ["Ti", "2a", 0, 0, 0], ["Se", "4i", 0.1697, 0, 0.0986], ["Se", "4i", 0.1705, 0, 0.5658], ["Se", "4i", 0.5001, 0, 0.7528]], "relaxed_in": "r²SCAN+rVV10", "starting_structure": "a calculated one from the Alexandria database"}, "values": {"mean_charges_e": {"Mn": 1.14, "Ti": 1.72, "Se": -0.67}, "charges_of_unlike_sites_e": {"Se1": -0.69, "Se2": -0.52, "Se3": -0.79}, "mean_basin_volumes_Å3": {"Mn": 10.1, "Ti": 9.5, "Se": 27.9}}, "ground_state": {"method": "r²SCAN+rVV10", "program": "our DFT code", "energy_above_hull_meV_per_atom": 17, "magnetic_order": "antiferromagnetic"}, "notes_on_the_results": {"notes": ["The remaining notes are on the crystal's structure and ground state.", "The ground state's bands, in r²SCAN+rVV10, touch or overlap only slightly, and that functional can close a real gap."]}, "run_times": {"this_property": ["Our DFT code, r²SCAN+rVV10 single point with Bader charges (18 atoms, 270 k-points, spin-polarised): 2.5 min on 16 vCPUs (AMD EPYC)."]}}